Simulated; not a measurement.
{"formula": "BaSr3Zn3", "space_group": "R-3m", "property": "relaxed structure and formation energy", "method": {"name": "r²SCAN", "program": "dft", "known_error": "On alloys and other crystals with few anions or none in our tests, it missed measured formation enthalpies by 0.05 eV per atom and volumes by 1.5% on average. Its competing phases and elements may have used any of our builds. Put on one zero, their energies agreed within 0.13 meV per atom in nine of ten, but about one magnetic run in fifty ended in another state."}, "notes": ["A learned potential took the relaxation's first steps, and DFT finished it. No distortion of lower symmetry was looked for, except any that an order of spins or orbitals brings, so the crystal may be unstable against one.", "The hull is built from a list of measured and predicted phases of these elements, in the same method. Most of those were relaxed by a learned potential and then loosely by DFT, which in a few left the potential's cell as it was.", "The states at the Fermi level are averaged over about 0.1 eV.", "The formation energy is relative to bcc Ba, fcc Sr (ferromagnetic in r²SCAN, unlike the real metal; the moments lower that metal by about 8 meV per Sr atom) and hcp Zn.", "Our list of phases has no other structure of this formula, so none was compared.", "r²SCAN can give a metal moments that are too large, or that the real one lacks, and can choose the wrong order."], "caution": "Some of these results are doubtful; see the notes after them.", "values": {"formation_energy_eV_per_atom": -0.11, "energy_above_hull_meV_per_atom": 66, "cohesive_energy_eV_per_atom": 1.8, "band_gap_eV": 0.0, "states_at_fermi_level_per_eV_per_atom": 0.86, "unenhanced_sommerfeld_coefficient_mJ_per_K2_per_mol_of_atoms": 2.04, "density_g_per_cm3": 3.5, "volume_Å3_per_atom": 40.41, "magnetic_order": "ferromagnetic", "kind_of_order_is_decided_in_this_method": false, "net_moment_μB_per_formula_unit": 0.39, "dimensions_of_bonding": 3, "is_polar": false, "nearest_neighbours_Å": {"Zn–Zn": 2.5, "Sr–Zn": 3.31, "Ba–Zn": 3.53}, "neighbours": {"Ba": "6 Zn at 3.53 Å and 9 Sr (3 at 4.47 and 6 at 4.50 Å)", "Sr": "4 Zn (2 at 3.31 and 2 at 3.32 Å), 5 Sr (1 at 4.03, 2 at 4.45 and 2 at 4.51 Å) and 3 Ba (1 at 4.47 and 2 at 4.50 Å)", "Zn": "2 Zn at 2.50 Å (120° apart), 4 Sr (2 at 3.31 and 2 at 3.32 Å) and 2 Ba at 3.53 Å"}, "lowest_mixture_of_other_formulas": [{"formula": "SrZn", "space_group": "Pnma", "share_of_atoms": 0.718, "formation_energy_eV_per_atom": -0.201, "structure_is_from": "the Materials Project"}, {"formula": "Ba2Zn", "space_group": "I4/mmm", "share_of_atoms": 0.208, "formation_energy_eV_per_atom": -0.149, "structure_is_from": "the Materials Project"}, {"formula": "BaSr17", "space_group": "C2/m", "share_of_atoms": 0.073, "formation_energy_eV_per_atom": -0.006, "structure_is_by_analogy": true}], "energy_above_that_mixture_meV_per_atom": 66}, "structure": {"cell": {"a": 8.956, "c": 24.434}, "sites": [["Ba", "6c", 0, 0, 0.102], ["Sr", "18h", 0.1654, 0.8346, 0.4159], ["Zn", "18h", 0.1722, 0.8278, 0.6669]], "relaxed_in": "r²SCAN", "before_relaxation": {"source": "a calculated one from the Alexandria database", "space_group": "R-3m", "cell": {"a": 8.939, "c": 24.34}, "sites": [["Ba", "6c", 0, 0, 0.1], ["Sr", "18h", 0.1641, 0.8359, 0.4185], ["Zn", "18h", 0.1667, 0.8333, 0.6675]]}}, "notes_on_the_results": {"notes": ["The magnetic order is undecided, since no order with opposed spins was tried."]}, "run_times": {"relaxation_and_ground_state": ["The learned potential PET-MAD, first guess at the structure, which DFT may not use (14 atoms): 11 s on 4 vCPUs (AMD EPYC).", "r²SCAN single point, 4 runs (14 atoms): from 16 s (4×4×4 k-mesh, light settings) to 1.7 min (4×4×4 k-mesh, spin-polarised, light settings) on 4 vCPUs (Intel Xeon), summing to 3.8 min.", "r²SCAN relaxation, 4 runs (14 atoms): from 11 s (108 k-points, 4 steps) to 51 s (108 k-points, spin-polarised, 5 steps) on 16 vCPUs (AMD EPYC), summing to 2.0 min.", "r²SCAN single point with band energies (14 atoms, 196 k-points, bands at 60 k-points, spin-polarised): 45 s on 16 vCPUs (AMD EPYC).", "Together these used 60 vCPU-minutes."]}}